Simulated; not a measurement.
{"formula": "Sr4SnSbO", "space_group": "Cmcm", "property": "magnetic ground state among collinear orders", "method": {"name": "r²SCAN+rVV10", "program": "dft", "known_error": "On metals with no moment on V to Ni or in an f shell in our tests, it told rightly whether a magnet has a net moment or is an antiferromagnet in 4 of 7, gave moments to 7 of 18 that have no magnetic order, and made weak magnets' moments several times too large. Its competing phases and elements may have used any of our builds. Put on one zero, their energies agreed within 0.13 meV per atom in nine of ten, but about one magnetic run in fifty ended in another state."}, "notes": ["The moments are spins alone, and a site's is that within a sphere whose radius is about 0.4 of its atom's shortest bond.", "The values with spin–orbit coupling rest on a further run, with no atom moved and the spins started along c. All the others leave it out."], "caution": "Some of these results are doubtful; see the notes after them.", "structure": {"cell": {"a": 7.089, "b": 17.127, "c": 7.068}, "sites": [["Sr", "4c", 0, 0.0805, 0.25], ["Sr", "4c", 0, 0.4137, 0.25], ["Sr", "8d", 0.25, 0.25, 0], ["Sn", "4c", 0, 0.6115, 0.25], ["Sb", "4c", 0, 0.8856, 0.25], ["O", "4c", 0, 0.2548, 0.25]], "relaxed_in": "r²SCAN+rVV10", "starting_structure": "a calculated one from the Alexandria database"}, "values": {"magnetic_order": "antiferromagnetic", "kind_of_order_is_decided_in_this_method": false, "net_moment_μB_per_formula_unit": 0.0, "site_moments_μB": {"Sn": [0.24, -0.24]}, "with_spin_orbit": {"sizes_of_spin_moments_μB": {"Sn": 0.2}}, "without_it_on_the_same_k_points": {"sizes_of_spin_moments_μB": {"Sn": 0.24}}, "list_of_orders": [{"order": "the ground state's order (spins opposed in none of the Sn–Sn pairs at 5.21 Å, all at 6.91 Å and none at 7.06 Å)", "energy_meV_per_magnetic_atom": -2.3}, {"order": "parallel spins", "energy_meV_per_magnetic_atom": 0}, {"order": "spins opposed in none of the Sn–Sn pairs at 5.21 Å, half at 6.91 Å and all at 7.06 Å", "energy_meV_per_magnetic_atom": 0.1}, {"order": "spins opposed in half of the Sn–Sn pairs at 5.21 Å, half at 6.91 Å and all at 7.06 Å", "energy_meV_per_magnetic_atom": 1.1}]}, "ground_state": {"method": "r²SCAN+rVV10", "program": "dft", "energy_above_hull_meV_per_atom": 99}, "notes_on_the_results": {"notes": ["By their coarse meshes of k-points, the list's energies can be several meV off.", "The magnetic order is undecided, since the lowest states are too close to rank with confidence. One of them has a net moment of 0.7 μB per formula unit, and the values are for another. Spins are parallel out to 5.20 Å, and opposed in all of the Sn–Sn pairs at 6.90 Å and in none at 7.07 Å. The spins form alternating (100) layers, 3.5 Å apart. DFT often gives a metal weak moments that the real one lacks, so this one's may not be real.", "This is the lowest state found from nine collinear starts. The list's distances and energies, per Sn, are from rougher runs with fewer k-points, on the structure relaxed from parallel spins. With the two compared states relaxed and with the full k-points, this state lies 2.4 meV per Sn below parallel spins. The list leaves out further states, from +3.4 up."]}}